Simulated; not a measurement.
{"formula": "InVF4", "space_group": "C2/c", "property": "lattice thermal conductivity", "of": {"temperature_K": 300}, "method": {"name": "the phonons' Boltzmann equation with three-phonon, four-phonon and isotope scattering but none by spins, and wave-like tunnelling between branches, on forces from r²SCAN+U", "program": "The DFT code, phono3py 4.13 and FourPhonon 1.3, with our own scripts for the force constants", "known_error": "In our tests near 300 K, some in PBEsol, crystals that were too anharmonic for this method or had imaginary modes came out at 0.3 to 4 times the measured value."}, "notes": ["The crystal is taken as perfectly ordered, and any mixing of its elements on one kind of site, as in a solid solution, would usually lower the conductivity, and greatly if their masses differ widely.", "The forces are those of the antiferromagnetic state that was calculated, at 0 K. Heat that the spins carry is left out, and so is their scattering of phonons. That scattering would lower the lattice's part, above all where the spins are disordered. In our test at 300 K, MnF₂, MnO and MnTe, and NiO and Fe₂O₃ with a U, came out at 0.7 to 1.4 times their measured conductivities, but Cr₂O₃ at 3.4 times.", "An element's sites are numbered in the order in which the structure lists them.", "Wavevectors q are in the reciprocal axes of the conventional cell.", "The remaining notes are on the crystal's structure and ground state.", "In our tests on five chlorides and bromides, the gap in r²SCAN with a U was up to 1.5 eV too narrow. We have tested no fluoride, whose gap may be several eV too narrow.", "r²SCAN+U can choose the wrong magnetic order, or give one to a crystal that really has none."], "caution": "Some of these results are doubtful; see the notes after them.", "structure": {"cell": {"a": 13.287, "b": 5.118, "c": 5.466, "beta": 107.52}, "sites": [["In", "4e", 0, 0.2329, 0.25], ["V", "4c", 0.25, 0.25, 0], ["F", "8f", 0.1106, 0.3847, 0.9284], ["F", "8f", 0.2089, 0.0555, 0.6817]], "relaxed_in": "r²SCAN+U (U = 1 eV on V)", "starting_structure": "a calculated one from the Alexandria database"}, "values": {"conductivity_W_per_m_K": null}, "ground_state": {"method": "r²SCAN+U", "program": "dft", "energy_above_hull_meV_per_atom": 0, "magnetic_order": "antiferromagnetic"}, "notes_on_the_results": {"notes": ["Those differ slightly, which adds to the error of any difference between the runs, and can by itself fail a check.", "The conductivity isn't settled, since at 300 K the calculated widths of its phonons are on average 8.4% of their frequencies, and we trust this perturbation theory only up to 8%. Without four-phonon scattering, whose calculated rates are unsure once they are so high, the mean width would be 5.5%. The fitted force constants give no imaginary phonon.", "The solution itself came to 1.18 W/(m K), as a mean over directions. That and the figures below may be far off, and count as no values. In our tests, crystals that were too anharmonic mostly came out at 0.4 to 0.9 times their measured conductivities, but CuI at 4 times. The force constants were fitted to the forces in 118 randomly displaced supercells, with Born charges found by perturbation theory with PBEsol+U, on the crystal as relaxed in that, with a U of 2.4 eV on V.", "By direction, the solution came to 0.74 W/(m K) along a, 1.37 along b and 1.53 along c, and its principal values are 0.63, 1.37 and 1.53. The lowest lies 3° from the normal to b and c.", "The heat capacity is 2.43 MJ/(m³ K). In displacements as large as classical thermal motion's, the cubic forces are 22% of the harmonic ones. The strongest bonds set that figure, which says little of a loosely held atom. Over all the modes, most of which carry little heat, the phonons' widths are on average 8.4% of their frequencies, and would be 5.5% without four-phonon scattering. Four-phonon collisions make 24% of the scattering of those that carry the heat.", "Half of the heat is carried by phonons below 211 cm⁻¹, and nine tenths below 399, in a spectrum that reaches 608. Half is carried by free paths of over 1.2 nm, in modes that hold 8.3% of the heat capacity. Half is carried by phonons that are faster than 1.9 km/s, and half by those that live longer than 0.53 ps. These medians follow whichever modes still carry the heat, so more scattering can raise them. Those figures are of the mean over directions. In the worst one, half of the heat is carried by modes that hold 0.74% of the heat capacity, and the carriers' velocities have a median component that way of 1.2 km/s, and their lifetimes a median of 1.1 ps. In the best, those are 6.8%, 1.6 km/s and 0.51 ps.", "By frequency, in steps of 50 cm⁻¹ from zero, the shares of the heat are 23, 12, 8, 6, 9, 7, 9, 16, 2 and 3%, with 5% above 500. By branch, counted from the lowest at each wavevector, the first 6 carry 10, 8, 4, 3, 4 and 2%, and the other 30 together 69%.", "These are the 8 modes with the largest shares of the heat on this mesh of 594 wavevectors, each with its number of equivalent wavevectors, its frequency, speed and lifetime, and their joint share: branch 1 at q = (0, 0, 1/9), ×2, 12 cm⁻¹, 3.1 km/s, 13 ps, 2.4%; branch 3 at q = (0, 1/11, 0), ×2, 20 cm⁻¹, 3.4 km/s, 7.6 ps, 1.2%; branch 2 at q = (0, 0, 1/9), ×2, 22 cm⁻¹, 2.8 km/s, 7.6 ps, 1.1%; branch 1 at q = (0, 1/11, 1/9), ×4, 13 cm⁻¹, 1.5 km/s, 16 ps, 1.1%; branch 2 at q = (0, 1/11, 1/9), ×4, 19 cm⁻¹, 1.9 km/s, 6.9 ps, 0.8%; branch 1 at q = (1/3, 0, −1/9), ×2, 22 cm⁻¹, 2.1 km/s, 7.7 ps, 0.7%; branch 2 at q = (1/3, 0, 0), ×2, 18 cm⁻¹, 2.1 km/s, 6.0 ps, 0.6%; branch 2 at q = (1/3, 1/11, 0), ×4, 24 cm⁻¹, 2.1 km/s, 3.6 ps, 0.5%. The modes nearest Γ also stand for the longer waves that the mesh misses, so their shares, and those of the lowest frequencies, depend on the mesh. The four-phonon rates are sampled at random, so the lifetime and share of a mode that is scattered mostly that way can be far off.", "It would be 30% higher without four-phonon scattering, the same with one isotope of each element, and 1% lower by relaxation times, which treat every collision as resisting the flow. Tunnelling between modes gives 34% of it, or 0.40 W/(m K), which is left out of the shares of the heat above. Our own correction for the longest sound waves, which phono3py's mesh samples poorly, gives 3% of the conductivity. In grains of 100 nm, whose walls scatter every phonon, it is 1.15 W/(m K), or 97% as much. That includes 0.40 W/(m K) of tunnelling, which was calculated again with the walls' scattering added to the modes' widths. Of the heat in those grains, tunnelling aside, half is carried below 219 cm⁻¹ and nine tenths below 400, and the lowest three branches carry 20%. With tunnelling, the conductivity within such a grain is 0.71 W/(m K) along a, 1.35 along b and 1.50 along c. Tunnelling isn't calculated again for the mean values without four-phonon scattering and with one isotope of each element, but is held at 0.40 W/(m K).", "By the fitted force constants, the lowest optical mode at Γ is 26 cm⁻¹, moving the atoms mostly along c, with 52% of its kinetic energy on In, 31% on F (17% on F1 and 14% on F2) and 17% on V; and the lowest mode of the waves that double the cell, at the zone-boundary point q = (1, 0, 0), is 18 cm⁻¹, moving the atoms mostly along c, with 98% of its kinetic energy on In. Under 40 cm⁻¹ the fit can be off by tens of cm⁻¹, and can hide a weak instability. A mode can be low because its atoms are heavy, so these shares needn't show which atom is held most loosely.", "At 300 K its phonons are strongly damped. Heat then also shifts their frequencies, which is left out, and can change the value by a third or more.", "A separate calculation of its harmonic spectrum, by frozen waves, found no imaginary mode at its own wavevectors."]}, "run_times": {"this_property": ["Drawing of randomly displaced supercells: 2 s on 4 vCPUs (AMD EPYC).", "r²SCAN+U single point, 121 runs (spin-polarised): from 28 s (36 atoms, 12 k-points) to 5.3 min (60 atoms, 12 k-points) on 16 vCPUs, summing to 2.9 h.", "r²SCAN+U single point (60 atoms, 2×2×2 k-mesh, spin-polarised): 35 min on 16 vCPUs (AMD EPYC).", "PBEsol+U single point, 4 runs (12 atoms, spin-polarised): from 8 s (32 k-points, light settings) to 18 s (60 k-points) on 4 vCPUs (AMD EPYC), summing to 54 s.", "PBEsol+U search for the lowest filling of the orbitals, 2 runs (12 atoms, 15 k-points, spin-polarised, light settings): 7 to 29 s each on 4 vCPUs (AMD EPYC).", "PBEsol+U relaxation, 2 runs (12 atoms, spin-polarised): 19 s (243 k-points, 2 steps) and 27 s (60 k-points, 9 steps) on 16 vCPUs (AMD EPYC).", "PBEsol+U single point with band energies, 2 runs (12 atoms, 243 k-points, spin-polarised): 14 s (bands at 14 k-points) and 21 s (bands at 195 k-points) on 16 vCPUs (AMD EPYC).", "PBEsol+U DFPT permittivity and Born charges with their ground state (12 atoms, 120 k-points, further k-points of its own for the field's response, spin-polarised): 2.5 min on 16 vCPUs (AMD EPYC).", "phono3py and FourPhonon, phonon Boltzmann transport with three-phonon scattering and randomly sampled four-phonon processes, after a fit of force constants to given forces (12 atoms, 594 three-phonon q-points): 4.3 min on 16 vCPUs (AMD EPYC).", "Together these used 57 vCPU-hours."]}}